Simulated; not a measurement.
{"formula": "Sr3CaTe4", "space_group": "Cmmm", "property": "Seebeck coefficient against doping and temperature", "of": {"carriers": "holes"}, "method": {"name": "Boltzmann equation at a constant relaxation time, on r²SCAN's bands with spin–orbit coupling and without rVV10", "program": "The DFT code and BoltzTraP2 26.3.1", "known_error": "In our only tests with gaps over 1 eV in r²SCAN, on three oxides and TiCoSb, whose gaps reach 2.2 eV, it fell short of all 14 measured coefficients, typically by a third."}, "notes": ["BoltzTraP2 interpolated the bands from 229 k-points that symmetry leaves distinct, and misses further points near the edges by about 1 meV.", "Each mass is that of one parabolic band with as many holes and the same conductivity or Seebeck coefficient.", "The values without an axis are for grains of all orientations side by side.", "While one sign of carrier conducts, the coefficient depends on how the relaxation time changes with energy, and not on its length. The second set of values has scattering in proportion to the density of states, which in doped crystals missed measurements by more, nearly always falling short, and sometimes had the wrong sign.", "The highest power factor is sought among the dopings of 10¹⁷ to 10²¹ per cm³ that give the coefficient the carriers' own sign, and leave the Fermi level within 0.5 eV of the gap.", "Doping only moves the Fermi level in the static crystal's bands, which is crude at 10²¹ per cm³. Phonon drag and polarons are left out, and whether the crystal can be so doped or so heated isn't calculated.", "The remaining notes are on the crystal's structure and ground state.", "The gap in r²SCAN+rVV10 is typically 20 to 30% too narrow, by our tests.", "With spin–orbit coupling a gap in r²SCAN+rVV10 is usually too narrow, so it needn't be nearer the real one than the gap without."], "caution": "Some of these results are doubtful; see the notes after them.", "structure": {"cell": {"a": 9.32, "b": 13.178, "c": 4.659}, "sites": [["Sr", "2a", 0, 0, 0], ["Sr", "4f", 0.25, 0.25, 0.5], ["Ca", "2b", 0.5, 0, 0], ["Te", "4h", 0.2584, 0, 0.5], ["Te", "4i", 0, 0.2543, 0]], "relaxed_in": "r²SCAN+rVV10", "starting_structure": "a calculated one from the Alexandria database"}, "values": {"net_doping_per_cm3": [1e+18, 1e+19, 1e+20, 1e+21], "seebeck_coefficient_microvolt_per_K": {"300 K": [460, 266, 102, 28], "600 K": [554, 357, 173, 54], "900 K": [610, 413, 223, 78]}, "seebeck_coefficient_with_scattering_by_density_of_states_microvolt_per_K": {"300 K": [404, 215, 64, 7], "600 K": [496, 300, 121, 14], "900 K": [548, 351, 163, 24]}, "seebeck_coefficient_by_axis_microvolt_per_K": {"a": {"300 K": [460, 266, 102, 29], "600 K": [553, 357, 173, 53], "900 K": [610, 412, 222, 73]}, "b": {"300 K": [461, 266, 102, 29], "600 K": [554, 357, 173, 55], "900 K": [610, 413, 223, 77]}, "c": {"300 K": [461, 266, 102, 27], "600 K": [554, 357, 173, 56], "900 K": [611, 414, 224, 83]}}, "conductivity_over_relaxation_time_1e18_per_ohm_m_s": {"300 K": [0.053, 0.52, 4.9, 35], "600 K": [0.049, 0.48, 4.6, 34], "900 K": [0.044, 0.44, 4.3, 33]}, "conductivity_over_relaxation_time_by_axis_1e18_per_ohm_m_s": {"a": {"300 K": [0.053, 0.53, 4.9, 36], "600 K": [0.049, 0.48, 4.6, 35], "900 K": [0.044, 0.44, 4.3, 32]}, "b": {"300 K": [0.052, 0.52, 4.9, 35], "600 K": [0.048, 0.48, 4.6, 34], "900 K": [0.044, 0.44, 4.3, 32]}, "c": {"300 K": [0.053, 0.52, 4.9, 35], "600 K": [0.049, 0.48, 4.6, 34], "900 K": [0.045, 0.44, 4.3, 33]}}, "undoped_seebeck_coefficient_microvolt_per_K": {"900 K": -290}, "undoped_seebeck_coefficient_with_scattering_by_density_of_states_microvolt_per_K": {"900 K": -194}, "undoped_seebeck_coefficient_by_axis_microvolt_per_K": {"a": {"900 K": -287}, "b": {"900 K": -294}, "c": {"900 K": -288}}, "undoped_conductivity_over_relaxation_time_1e18_per_ohm_m_s": {"900 K": 0.00012}, "undoped_conductivity_over_relaxation_time_by_axis_1e18_per_ohm_m_s": {"a": {"900 K": 0.00012}, "b": {"900 K": 0.00012}, "c": {"900 K": 0.00012}}, "undoped_carriers_of_each_sign_per_cm3": {"900 K": 1000000000000000.0}, "fermi_level_below_the_valence_band_top_eV": {"300 K": [-0.07, -0.01, 0.09, 0.38], "600 K": [-0.2, -0.08, 0.07, 0.37], "900 K": [-0.36, -0.18, 0.02, 0.35]}, "conductivity_mass_in_electron_masses": {"300 K": [0.53, 0.54, 0.57, 0.8], "600 K": [0.58, 0.58, 0.61, 0.82], "900 K": [0.63, 0.64, 0.66, 0.87]}, "seebeck_mass_in_electron_masses": {"300 K": [0.77, 0.77, 0.79, 0.94], "600 K": [0.8, 0.8, 0.81, 0.92], "900 K": [0.83, 0.83, 0.84, 0.9]}, "highest_power_factor_over_relaxation_time_1e10_W_per_m_K2_s": {"300 K": 5.3, "600 K": 14, "900 K": 25}, "doping_at_that_power_factor_per_cm3": {"300 K": 5e+19, "600 K": 2e+20, "900 K": 3e+20}, "seebeck_coefficient_at_that_power_factor_microvolt_per_K": {"300 K": 139, "600 K": 137, "900 K": 144}, "gap_of_these_bands_eV": 1.79}, "ground_state": {"method": "r²SCAN+rVV10", "program": "dft", "energy_above_hull_meV_per_atom": 8, "magnetic_order": "none"}, "notes_on_the_results": {"notes": ["The bands have a gap of 1.79 eV, against a gap of 2.06 eV without spin–orbit coupling.", "Within 0.3 eV of their top, the valence bands have maxima at Γ (one valley, shared by 2 bands).", "The undoped values hang on the gap, and the coefficient above all on the assumption that electrons and holes have the same relaxation time. At 900 K they hold only for a perfect crystal, since a real one's defects can outnumber so few carriers. At 900 K the coefficient can be tens of μV/K off, since the sums count no state over 18 kT from the Fermi level. At 300 and 600 K the gap is too wide for the sums to give them."]}, "run_times": {"this_property": ["r²SCAN single point, 2 runs (8 atoms): 9 s (32 k-points) and 17 s (128 k-points) on 4 vCPUs (AMD EPYC).", "r²SCAN single point with band energies, 2 runs (8 atoms, 32 k-points): 12 s (bands at 22 k-points) and 26 s (bands at 79 k-points) on 4 vCPUs (AMD EPYC).", "r²SCAN+SOC single point with band energies, 4 runs (8 atoms, 32 k-points): from 8 s (bands at 33 k-points) to 17 s (bands at 100 k-points) on 16 vCPUs, summing to 51 s.", "BoltzTraP2, band interpolation and Boltzmann transport (8 atoms, 8 bands, 229 irreducible k-points): 8 s on 4 vCPUs (AMD EPYC).", "BoltzTraP2, band interpolation and search for valleys (8 atoms, 8 bands, 229 irreducible k-points): 5 s on 4 vCPUs (AMD EPYC).", "Together these used 19 vCPU-minutes."]}}